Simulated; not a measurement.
{"formula": "Na2(BrO3)(ClO3)", "space_group": "P2_1", "property": "band gap", "method": {"name": "HSE06, without phonons or spin–orbit coupling, but for the values that name the coupling", "program": "dft"}, "notes": ["HSE06's band edges were sought on its k-mesh, at points where the ground state's bands lie at or near their edges, and where its own levels pointed to a narrower gap. So a place that symmetry doesn't fix is usually taken from those bands, and is only rough.", "Coordinates of k are in the reciprocal axes of the conventional cell."], "values": {"band_gap_eV": 6.53, "gap_type": "indirect, but nearly direct", "valence_top_at": "zone-boundary point k = (0.5, 0, 0)", "conduction_bottom_at": "near k = (0.2, 0, −0.4)", "least_direct_gap_eV": 6.54, "least_direct_gap_at": "zone-boundary point k = (0, 0, 0.5)", "band_gap_with_spin_orbit_eV": 6.46}, "structure": {"cell": {"a": 6.621, "b": 6.606, "c": 6.619, "beta": 90.88}, "sites": [["Na", "2a", 0.0764, 0, 0.3167], ["Na", "2a", 0.4268, 0.8531, 0.8282], ["Br", "2a", 0.4018, 0.3343, 0.654], ["Cl", "2a", 0.0832, 0.5152, 0.166], ["O", "2a", 0.0017, 0.1281, 0.658], ["O", "2a", 0.0924, 0.9306, 0.95], ["O", "2a", 0.1969, 0.3385, 0.2527], ["O", "2a", 0.2823, 0.5308, 0.7529], ["O", "2a", 0.4014, 0.9367, 0.4625], ["O", "2a", 0.4969, 0.7142, 0.1491]], "relaxed_in": "r²SCAN", "starting_structure": "a calculated one from the Materials Project"}, "ground_state": {"method": "r²SCAN", "program": "dft", "energy_above_hull_meV_per_atom": 127, "band_gap_eV": 5.32, "magnetic_order": "none"}, "notes_on_the_results": {"notes": ["The gap with spin–orbit coupling is HSE06's, less the 0.07 eV that the coupling takes from the gap in r²SCAN on this structure."], "on_the_method": {"known_error": "In our tests on 19 crystals other than halides to which it gave over 6 eV, HSE06 missed the measured gap, mostly an edge of absorption, by 0.65 eV on average, and was usually too narrow."}}, "run_times": {"this_property": ["HSE06 single point with band energies (20 atoms, 3×3×3 k-mesh, bands at 10 k-points): 44 s on 16 vCPUs (Intel Xeon).", "r²SCAN+SOC single point with band energies (20 atoms, 36 k-points, with a search for the band edges over many further k-points): 47 s on 16 vCPUs (AMD EPYC).", "Together these used 24 vCPU-minutes.", "Of these, the runs added for a study of the band edges with spin–orbit coupling (methods run: r²SCAN+SOC) used 13 vCPU-minutes.", "A calculation may also rest on runs that weren't added for it."]}}